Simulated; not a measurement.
{"formula": "C14H10Cu2N6O", "space_group": "Pc", "property": "electric field gradients and quadrupole couplings", "method": {"name": "r²SCAN+rVV10", "program": "dft", "known_error": "In our tests on 74 crystals, 83 quadrupole couplings of various elements lay typically 10% from the measured ones, and within 25% four times in five, though small ones can be far off."}, "notes": ["The gradients are for atoms at rest. Vzz is the tensor's principal value of largest size. A coupling is the size of eQVzz/h, for the isotope's tabulated quadrupole moment Q (Stone, IAEA, INDC(NDS)-0833, 2021). A site's number counts its element's sites in the structure's order.", "Our tests had no ²H, and no ¹⁴N in a molecule. Where water or a CH₃, NH₃ or NH₄ group turns, a measured coupling is an average, and can be far smaller.", "The remaining notes are on the crystal's structure and ground state.", "r²SCAN binds monovalent Cu in oxides too weakly against divalent Cu and the metal, by about 0.1 eV for each Cu atom in our test against measurement. So it makes Cu₂O unstable against CuO and Cu, though the real one is stable.", "r²SCAN+rVV10 puts Cu's and Ag's filled d levels too high, so such a compound's gap is typically 0.6 to 1.1 eV too narrow, and can close."], "caution": "Some of these results are doubtful; see the notes after them.", "values": {"sites": {"Cu1": {"Vzz_1e21_V_per_m2": 2.88, "asymmetry": 0.15, "Vzz_axis": "towards a neighbouring N", "isotope": "63Cu", "quadrupole_coupling_size_MHz": 15.3, "highest_NQR_line_MHz": 7.69}, "Cu2": {"Vzz_1e21_V_per_m2": -7.66, "asymmetry": 0.82, "Vzz_axis": "at 35° to its shortest bond (to C)", "isotope": "63Cu", "quadrupole_coupling_size_MHz": 40.7, "highest_NQR_line_MHz": 22.5}, "C1": {"Vzz_1e21_V_per_m2": -5.98, "asymmetry": 0.02}, "C2": {"Vzz_1e21_V_per_m2": -6.02, "asymmetry": 0.02}, "C3": {"Vzz_1e21_V_per_m2": 3.11, "asymmetry": 0.05}, "C4": {"Vzz_1e21_V_per_m2": 3.76, "asymmetry": 0.16}, "C5": {"Vzz_1e21_V_per_m2": 3.18, "asymmetry": 0.13}, "C6": {"Vzz_1e21_V_per_m2": 3.08, "asymmetry": 0.79}, "C7": {"Vzz_1e21_V_per_m2": 2.99, "asymmetry": 0.73}, "C8": {"Vzz_1e21_V_per_m2": 2.77, "asymmetry": 0.86}, "C9": {"Vzz_1e21_V_per_m2": 2.61, "asymmetry": 0.59}, "C10": {"Vzz_1e21_V_per_m2": 2.39, "asymmetry": 0.47}, "C11": {"Vzz_1e21_V_per_m2": 2.14, "asymmetry": 0.74}, "C12": {"Vzz_1e21_V_per_m2": 2.71, "asymmetry": 0.66}, "C13": {"Vzz_1e21_V_per_m2": 3.11, "asymmetry": 0.14}, "C14": {"Vzz_1e21_V_per_m2": 2.95, "asymmetry": 0.85}, "O": {"Vzz_1e21_V_per_m2": -13.0, "asymmetry": 0.4, "isotope": "17O", "quadrupole_coupling_size_MHz": 8.06, "highest_NQR_line_MHz": 2.35}, "N1": {"Vzz_1e21_V_per_m2": -6.02, "asymmetry": 0.06, "isotope": "14N", "quadrupole_coupling_size_MHz": 2.97, "highest_NQR_line_MHz": 2.27}, "N2": {"Vzz_1e21_V_per_m2": -6.22, "asymmetry": 0.12, "isotope": "14N", "quadrupole_coupling_size_MHz": 3.07, "highest_NQR_line_MHz": 2.4}, "N3": {"Vzz_1e21_V_per_m2": -8.64, "asymmetry": 0.62, "isotope": "14N", "quadrupole_coupling_size_MHz": 4.27, "highest_NQR_line_MHz": 3.87}, "N4": {"Vzz_1e21_V_per_m2": -8.58, "asymmetry": 0.74, "isotope": "14N", "quadrupole_coupling_size_MHz": 4.24, "highest_NQR_line_MHz": 3.97}, "N5": {"Vzz_1e21_V_per_m2": -7.72, "asymmetry": 0.25, "isotope": "14N", "quadrupole_coupling_size_MHz": 3.82, "highest_NQR_line_MHz": 3.1}, "N6": {"Vzz_1e21_V_per_m2": -7.56, "asymmetry": 0.31, "isotope": "14N", "quadrupole_coupling_size_MHz": 3.74, "highest_NQR_line_MHz": 3.09}, "H1": {"Vzz_1e21_V_per_m2": 2.8, "asymmetry": 0.08, "isotope": "2H", "quadrupole_coupling_size_MHz": 0.193, "highest_NQR_line_MHz": 0.149}, "H2": {"Vzz_1e21_V_per_m2": 2.88, "asymmetry": 0.06, "isotope": "2H", "quadrupole_coupling_size_MHz": 0.199, "highest_NQR_line_MHz": 0.152}, "H3": {"Vzz_1e21_V_per_m2": 2.74, "asymmetry": 0.06, "isotope": "2H", "quadrupole_coupling_size_MHz": 0.189, "highest_NQR_line_MHz": 0.145}, "H4": {"Vzz_1e21_V_per_m2": 2.85, "asymmetry": 0.05, "isotope": "2H", "quadrupole_coupling_size_MHz": 0.197, "highest_NQR_line_MHz": 0.15}, "H5": {"Vzz_1e21_V_per_m2": 2.79, "asymmetry": 0.08, "isotope": "2H", "quadrupole_coupling_size_MHz": 0.193, "highest_NQR_line_MHz": 0.148}, "H6": {"Vzz_1e21_V_per_m2": 2.78, "asymmetry": 0.07, "isotope": "2H", "quadrupole_coupling_size_MHz": 0.192, "highest_NQR_line_MHz": 0.147}, "H7": {"Vzz_1e21_V_per_m2": 3.09, "asymmetry": 0.24, "isotope": "2H", "quadrupole_coupling_size_MHz": 0.214, "highest_NQR_line_MHz": 0.173}, "H8": {"Vzz_1e21_V_per_m2": 2.65, "asymmetry": 0.11, "isotope": "2H", "quadrupole_coupling_size_MHz": 0.183, "highest_NQR_line_MHz": 0.142}, "H9": {"Vzz_1e21_V_per_m2": 2.77, "asymmetry": 0.09, "isotope": "2H", "quadrupole_coupling_size_MHz": 0.192, "highest_NQR_line_MHz": 0.148}, "H10": {"Vzz_1e21_V_per_m2": 2.76, "asymmetry": 0.07, "isotope": "2H", "quadrupole_coupling_size_MHz": 0.19, "highest_NQR_line_MHz": 0.146}}}, "structure": {"cell": {"a": 6.581, "b": 8.496, "c": 14.113, "beta": 105.77}, "sites": [["Cu", "2a", 0, 0.1659, 0], ["Cu", "2a", 0.3642, 0.3301, 0.4825], ["C", "2a", 0.237, 0.1415, 0.5016], ["C", "2a", 0.2464, 0.4703, 0.9854], ["C", "2a", 0.4755, 0.3532, 0.7866], ["C", "2a", 0.5464, 0.3605, 0.703], ["C", "2a", 0.5992, 0.1644, 0.1936], ["C", "2a", 0.5929, 0.2706, 0.8678], ["C", "2a", 0.6302, 0.2746, 0.3586], ["C", "2a", 0.6805, 0.1412, 0.1141], ["C", "2a", 0.7201, 0.2466, 0.275], ["C", "2a", 0.7309, 0.2793, 0.7012], ["C", "2a", 0.8085, 0.2691, 0.6146], ["C", "2a", 0.8397, 0.2007, 0.7871], ["C", "2a", 0.9162, 0.3054, 0.2723], ["C", "2a", 0.9817, 0.2815, 0.1882], ["O", "2a", 0.4382, 0.2911, 0.3455], ["N", "2a", 0.1434, 0.026, 0.5057], ["N", "2a", 0.1661, 0.3506, 0.994], ["N", "2a", 0.6855, 0.3, 0.5281], ["N", "2a", 0.7675, 0.2814, 0.4498], ["N", "2a", 0.7745, 0.1974, 0.869], ["N", "2a", 0.8681, 0.1998, 0.1101], ["H", "2a", 0.1309, 0.3282, 0.1822], ["H", "2a", 0.3343, 0.4146, 0.7911], ["H", "2a", 0.4621, 0.4299, 0.6401], ["H", "2a", 0.445, 0.1183, 0.1922], ["H", "2a", 0.5427, 0.2662, 0.9348], ["H", "2a", 0.5927, 0.0737, 0.0509], ["H", "2a", 0.9215, 0.2469, 0.4621], ["H", "2a", 0.9688, 0.2266, 0.6228], ["H", "2a", 0.9859, 0.1382, 0.7907], ["H", "2a", 1.0152, 0.3721, 0.333]], "relaxed_in": "r²SCAN+rVV10", "starting_structure": "a measured one from the Crystallography Open Database"}, "ground_state": {"method": "r²SCAN+rVV10", "program": "dft", "energy_above_hull_meV_per_atom": 274, "magnetic_order": "none"}, "notes_on_the_results": {"notes": ["By Löwdin's projections, Cu1's d orbitals hold 9.63 electrons, and dxy + dx²−y² − (dxz + dyz)/2 − dz² is 0.00, with z along the axis of Vzz; Cu2's d orbitals hold 9.60 electrons, and dxy + dx²−y² − (dxz + dyz)/2 − dz² is +0.12, with z along the axis of Vzz. These counts move charge from anions to cations, so they compare only between sites with like neighbours, and to about 0.03 electron. A positive imbalance makes Vzz more positive, but uneven p orbitals, which aren't counted, often outweigh it.", "Where the asymmetry is near 1, Vzz's sign and axis say little.", "The remaining notes are on the crystal's structure and ground state.", "The crystal's relaxation moved far from the starting structure.", "Its volume ends 6% smaller and its cell's b ends 6% shorter than in the measured structure from which it began."]}, "run_times": {"this_property": ["r²SCAN+rVV10 single point with electric field gradients (66 atoms, 60 k-points): 65 s on 16 vCPUs (Intel Xeon).", "r²SCAN+rVV10 single point (66 atoms, 60 k-points): 87 s on 16 vCPUs (AMD EPYC).", "Together these used 41 vCPU-minutes."]}}